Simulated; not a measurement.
{"formula": "CaMoRuP2", "space_group": "I-4m2", "property": "orbital make-up of the electronic states", "method": {"name": "r²SCAN, with Löwdin's projections of the states", "program": "our DFT code", "known_error": "In our tests on 61 crystals, our DFT code and VASP agreed within 0.05 eV on a centre and 1 point on a share nine times in ten, but another choice of orbitals often changes a share by 10 to 60% of itself, and typically moves a centre by 0.1 eV, or by 0.3 for an early metal's d and 0.7 for a metal's p."}, "notes": ["Our DFT code projects the states on free atoms' orbitals, made orthogonal by Löwdin's method, and our own script averages over energy, so counts and shares are approximate.", "A shell's centre is the mean energy of the middle 80% of its filled states, over all its element's atoms, and its marks are the means around their 10% and 90% points. Its count includes its share of the bonds, so a formally empty shell has one too.", "Energies are from the Fermi level, and states are counted down to −12 eV, or −17 for Mo 4d and P 3p. A shell may have gaps between its marks, so its centre is a mean and needn't be a level. Weight in a distant band can pull a mark far out, and the centre too.", "Densities of states are of both spins, and are converged to about 5%, except beside narrow peaks and in dips. Those at the Fermi level are averaged over about 0.1 eV, so beside a steep edge they take in its tail.", "The rest of the states lies in shells that aren't named, such as most elements' outer s, or in no orbital, as between the atoms. Most metals' empty p shells aren't projected on, so their neighbours' counts and shares take in part of that weight.", "The empty d shell of Ca is projected on for the shares, and not for the counts.", "The d shell of Ca is wide enough to take in part of the neighbours' states, so its weight at the Fermi level can be too high."], "structure": {"cell": {"a": 4.154, "c": 9.721}, "sites": [["Ca", "2a", 0, 0, 0], ["Mo", "2c", 0, 0.5, 0.25], ["Ru", "2d", 0, 0.5, 0.75], ["P", "4e", 0, 0, 0.3666]], "relaxed_in": "r²SCAN", "starting_structure": "a calculated one from the Alexandria database"}, "values": {"filled_shells": {"Mo 4d": {"electrons_per_atom": 5.8, "centre_eV": -2.58, "lower_mark_eV": -6.6, "upper_mark_eV": -0.4}, "Ru 4d": {"electrons_per_atom": 7.6, "centre_eV": -2.71, "lower_mark_eV": -5.5, "upper_mark_eV": -0.7}, "P 3p": {"electrons_per_atom": 3.6, "centre_eV": -4.71, "lower_mark_eV": -6.4, "upper_mark_eV": -2.4}}, "states_at_the_fermi_level_per_eV_per_atom": 0.5, "mean_states_per_eV_per_atom_in_ranges_from_the_fermi_level": {"−1.5 to 0 eV": 0.66, "−0.3 to 0 eV": 0.49, "0 to 0.3 eV": 0.65, "0 to 1.5 eV": 0.41}, "shares_at_the_fermi_level_percent": {"Mo 4d": 42, "Ru 4d": 30, "P 3p": 9, "Ca 3d": 9, "the rest": 9}, "states_at_the_fermi_level_per_eV_per_atom_of_its_element": {"Ca 3d": 0.23, "Mo 4d": 1.06, "Ru 4d": 0.77, "P 3p": 0.12}}, "ground_state": {"method": "r²SCAN", "program": "our DFT code", "energy_above_hull_meV_per_atom": 113, "magnetic_order": "none"}, "notes_on_the_results": {"notes": ["Within 1.5 eV of the Fermi level the density of states, per eV and atom and averaged over about 0.1 eV, is highest (0.92) at −1.35 eV. It stays above half of that from −2.68 to −1.07 eV, which reaches beyond those 1.5 eV. Within 1.5 eV of the Fermi level it is lowest (0.28) at +1.40 eV."]}, "run_times": {"this_property": ["Our DFT code, r²SCAN single point with density of states, 2 runs (5 atoms, 9×9×9 k-mesh, 17×17×17 k-mesh for the density of states): 34 to 37 s each on 4 vCPUs (AMD EPYC).", "Of these, the runs added for the analysis of the shells (methods run: r²SCAN) used 2.5 vCPU-minutes.", "Of these, the runs added for the analysis of the Fermi level (methods run: r²SCAN) used 2.3 vCPU-minutes.", "A calculation may also rest on runs that weren't added for it."]}}